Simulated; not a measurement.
{"formula": "Sc5Ge4", "space_group": "Pnma", "property": "orbital make-up of the electronic states", "method": {"name": "r²SCAN, with Löwdin's projections of the states", "program": "our DFT code", "known_error": "In our tests on 61 crystals, our DFT code and VASP agreed within 0.05 eV on a centre and 1 point on a share nine times in ten, but another choice of orbitals often changes a share by 10 to 60% of itself, and typically moves a centre by 0.1 eV, or by 0.3 for an early metal's d and 0.7 for a metal's p."}, "notes": ["Our DFT code projects the states on free atoms' orbitals, made orthogonal by Löwdin's method, and our own script averages over energy, so counts and shares are approximate.", "A shell's centre is the mean energy of the middle 80% of its filled states, over all its element's atoms, and its marks are the means around their 10% and 90% points. Its count includes its share of the bonds, so a formally empty shell has one too.", "Energies are from the Fermi level, and states are counted down to −17 eV. A shell may have gaps between its marks, so its centre is a mean and needn't be a level. Weight in a distant band can pull a mark far out, and the centre too.", "Densities of states are of both spins, and are converged to about 5%, except beside narrow peaks and in dips. Those at the Fermi level are averaged over about 0.1 eV, so beside a steep edge they take in its tail.", "The rest of the states lies in shells that aren't named, such as most elements' outer s, or in no orbital, as between the atoms. Most metals' empty p shells aren't projected on, so their neighbours' counts and shares take in part of that weight.", "The d shell of Sc is wide enough to take in part of the neighbours' states, so its weight in the filled states and at the Fermi level can be too high."], "values": {"filled_shells": {"Sc 3d": {"electrons_per_atom": 1.8, "centre_eV": -1.77, "lower_mark_eV": -5.9, "upper_mark_eV": -0.3}, "Ge 4s": {"electrons_per_atom": 1.4, "centre_eV": -8.45, "lower_mark_eV": -10.0, "upper_mark_eV": -6.2}, "Ge 4p": {"electrons_per_atom": 3.3, "centre_eV": -2.31, "lower_mark_eV": -4.4, "upper_mark_eV": -0.8}}, "states_at_the_fermi_level_per_eV_per_atom": 0.45, "mean_states_per_eV_per_atom_in_ranges_from_the_fermi_level": {"−1.5 to 0 eV": 0.62, "−0.3 to 0 eV": 0.53, "0 to 0.3 eV": 0.31, "0 to 1.5 eV": 0.58}, "shares_at_the_fermi_level_percent": {"Sc 3d": 68, "Ge 4p": 25, "Ge 4s": 2, "the rest": 5}, "states_at_the_fermi_level_per_eV_per_atom_of_its_element": {"Sc 3d": 0.55, "Ge 4s": 0.017, "Ge 4p": 0.25}}, "structure": {"cell": {"a": 7.159, "b": 13.774, "c": 7.228}, "sites": [["Sc", "4c", 0.2119, 0.25, 0.0025], ["Sc", "8d", 0.0321, 0.1007, 0.6764], ["Sc", "8d", 0.1213, 0.6193, 0.8384], ["Ge", "4c", 0.0791, 0.25, 0.3804], ["Ge", "4c", 0.3396, 0.25, 0.6413], ["Ge", "8d", 0.2192, 0.0433, 0.0317]], "relaxed_in": "r²SCAN", "starting_structure": "a calculated one from the Materials Project"}, "ground_state": {"method": "r²SCAN", "program": "our DFT code", "energy_above_hull_meV_per_atom": 0, "magnetic_order": "none"}, "notes_on_the_results": {"notes": ["Within 1.5 eV of the Fermi level the density of states, per eV and atom and averaged over about 0.1 eV, is highest (1.07) at −1.45 eV. It stays above half of that from −2.63 to −1.12 eV. Within 1.5 eV of the Fermi level it is lowest (0.28) at +0.15 eV."]}, "run_times": {"this_property": ["Our DFT code, r²SCAN single point with density of states (36 atoms, 75 k-points, 405-point k-mesh for the density of states): 2.1 min on 16 vCPUs (AMD EPYC)."]}}